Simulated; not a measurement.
{"formula": "Fe7Ir", "space_group": "I4/mmm", "property": "orbital make-up of the electronic states", "method": {"name": "r²SCAN, with Löwdin's projections of the states", "program": "our DFT code", "known_error": "In our tests on 61 crystals, our DFT code and VASP agreed within 0.05 eV on a centre and 1 point on a share nine times in ten, but another choice of orbitals often changes a share by 10 to 60% of itself, and typically moves a centre by 0.1 eV, or by 0.3 for an early metal's d and 0.7 for a metal's p."}, "notes": ["Our DFT code projects the states on free atoms' orbitals, made orthogonal by Löwdin's method, and our own script averages over energy, so counts and shares are approximate.", "A shell's centre is the mean energy of the middle 80% of its filled states, over all its element's atoms, and its marks are the means around their 10% and 90% points. Its count includes its share of the bonds, so a formally empty shell has one too.", "Energies are from the Fermi level, and states are counted down to −12 eV. A shell may have gaps between its marks, so its centre is a mean and needn't be a level. Weight in a distant band can pull a mark far out, and the centre too.", "Densities of states are of both spins, and are converged to about 5%, except beside narrow peaks and in dips. Those at the Fermi level are averaged over about 0.1 eV, so beside a steep edge they take in its tail.", "The rest of the states lies in shells that aren't named, such as most elements' outer s, or in no orbital, as between the atoms. Most metals' empty p shells aren't projected on, so their neighbours' counts and shares take in part of that weight.", "These states are calculated without spin–orbit coupling, which would split Ir 5d.", "The remaining notes are on the crystal's structure and ground state.", "The magnetic orders were compared without spin–orbit coupling, which is strong on Ir, and can change which is lowest.", "r²SCAN can give a metal moments that are too large, or that the real one lacks, and can choose the wrong order."], "structure": {"cell": {"a": 4.115, "c": 11.546}, "sites": [["Fe", "2a", 0, 0, 0], ["Fe", "4e", 0, 0, 0.2481], ["Fe", "8g", 0, 0.5, 0.1281], ["Ir", "2b", 0, 0, 0.5]], "relaxed_in": "r²SCAN", "starting_structure": "a calculated one from the Alexandria database"}, "values": {"filled_shells": {"Fe 3d": {"electrons_per_atom": 6.7, "centre_eV": -2.46, "lower_mark_eV": -4.6, "upper_mark_eV": -0.7}, "Ir 5d": {"electrons_per_atom": 8.1, "centre_eV": -3.27, "lower_mark_eV": -5.3, "upper_mark_eV": -0.8}}, "states_at_the_fermi_level_per_eV_per_atom": 0.59, "mean_states_per_eV_per_atom_in_ranges_from_the_fermi_level": {"−1.5 to 0 eV": 1.39, "−0.3 to 0 eV": 0.78, "0 to 0.3 eV": 0.39, "0 to 1.5 eV": 0.49}, "shares_at_the_fermi_level_percent": {"Fe 3d": 84, "Ir 5d": 5, "the rest": 11}, "states_at_the_fermi_level_per_eV_per_atom_of_its_element": {"Fe 3d": 0.56, "Ir 5d": 0.24}}, "ground_state": {"method": "r²SCAN", "program": "our DFT code", "energy_above_hull_meV_per_atom": 0, "magnetic_order": "ferromagnetic"}, "notes_on_the_results": {"notes": ["Within 1.5 eV of the Fermi level the density of states, per eV and atom and averaged over about 0.1 eV, is highest (1.93) at −0.95 eV. It stays above half of that from −2.68 to −0.28 eV, which reaches beyond those 1.5 eV. Within 1.5 eV of the Fermi level it is lowest (0.29) at +0.30 eV."]}, "run_times": {"this_property": ["Our DFT code, r²SCAN single point with density of states (8 atoms, 9×9×9 k-mesh, 17×17×17 k-mesh for the density of states, spin-polarised): 40 s on 16 vCPUs (AMD EPYC)."]}}